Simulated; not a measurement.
{"formula": "BaZnOSe", "space_group": "Cmcm", "property": "electronic permittivity and Born charges", "method": {"name": "HSE06 perturbation theory, with the ions held, on the structure from r²SCAN", "program": "dft", "known_error": "In our tests of HSE06 on 19 crystals without moments, the electronic permittivity was typically 2% from the measured one, and at worst 35% too low."}, "notes": ["The indices and the reflectance, at normal incidence, hold well below the gap and above the vibrations, and the polarisability is by Clausius and Mossotti's relation. A single permittivity is a mean over directions, and the single index and the reflectance follow from the mean electronic permittivity. The principal indices are listed lowest first, and the birefringence is their spread.", "Tensors have x along a and y in the plane of a and b, and a Born tensor is that of the atom at its site's listed position, with a row for each direction of the field.", "The structure's stability wasn't tested in HSE06.", "The remaining notes are on the crystal's structure and ground state.", "The gap of an oxide of Zn, Cd, In or tetravalent Sn in r²SCAN is often half the real one."], "values": {"electronic_permittivity": 4.95, "refractive_index": 2.22, "principal_refractive_indices": [2.152, 2.195, 2.323], "birefringence": 0.171, "reflectance_below_the_gap": 0.144, "electronic_polarisability_Å3_per_formula_unit": 11.4, "electronic_permittivity_tensor": [[5.4, 0, 0], [0, 4.82, 0], [0, 0, 4.63]], "born_charges_e": [{"site": "Ba", "mean": 2.71, "tensor": [[2.59, 0, 0], [0, 2.79, 0], [0, 0, 2.76]]}, {"site": "Zn", "mean": 2.06, "tensor": [[2.38, 0, 0], [0, 1.99, 0], [0, 0, 1.82]]}, {"site": "O", "mean": -2.66, "tensor": [[-2.32, 0, 0], [0, -2.75, -0.55], [0, -0.63, -2.91]]}, {"site": "Se", "mean": -2.11, "tensor": [[-2.64, 0, 0], [0, -2.03, 0], [0, 0, -1.67]]}]}, "structure": {"cell": {"a": 4.082, "b": 13.255, "c": 6.187}, "sites": [["Ba", "4c", 0, 0.3977, 0.25], ["Zn", "4c", 0, 0.0932, 0.25], ["O", "4a", 0, 0, 0], ["Se", "4c", 0, 0.6934, 0.25]], "relaxed_in": "r²SCAN", "starting_structure": "a calculated one from the Open Quantum Materials Database"}, "ground_state": {"method": "r²SCAN", "program": "dft", "energy_above_hull_meV_per_atom": 25, "magnetic_order": "none"}, "run_times": {"this_property": ["HSE06 single point (8 atoms, 24 k-points): 9 s on 16 vCPUs (AMD EPYC).", "HSE06 DFPT permittivity and Born charges with their ground state (8 atoms, 24 k-points, 240-point k-mesh for the field's response in a reduced basis, 1,024-point k-mesh for the sum of the electric susceptibility, 12-point k-mesh for the exact exchange in that response): 19 min on 32 vCPUs (Intel Xeon).", "Together these used 10 vCPU-hours."]}}